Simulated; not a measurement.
{"formula": "BaSeO4", "space_group": "Pnma", "property": "electric field gradients and quadrupole couplings", "method": {"name": "r²SCAN", "program": "dft", "known_error": "In our tests on 74 crystals, 83 quadrupole couplings of various elements lay typically 10% from the measured ones, and within 25% four times in five, though small ones can be far off."}, "notes": ["The gradients are for atoms at rest. Vzz is the tensor's principal value of largest size. A coupling is the size of eQVzz/h, for the isotope's tabulated quadrupole moment Q (Stone, IAEA, INDC(NDS)-0833, 2021). A site's number counts its element's sites in the structure's order.", "The remaining notes are on the crystal's structure and ground state.", "The gap in r²SCAN is typically 20 to 30% too narrow, by our tests."], "caution": "Some of these results are doubtful; see the notes after them.", "structure": {"cell": {"a": 9.044, "b": 5.694, "c": 7.381}, "sites": [["Ba", "4c", 0.1819, 0.25, 0.1584], ["Se", "4c", 0.065, 0.25, 0.6846], ["O", "4c", 0.2025, 0.25, 0.539], ["O", "4c", 0.402, 0.25, 0.9114], ["O", "8d", 0.0807, 0.0159, 0.8158]], "relaxed_in": "r²SCAN", "starting_structure": "a measured one from the Crystallography Open Database"}, "values": {"sites": {"Ba": {"Vzz_1e21_V_per_m2": 7.21, "asymmetry": 0.88, "isotope": "137Ba", "quadrupole_coupling_size_MHz": 41.1, "highest_NQR_line_MHz": 23.0}, "Se": {"Vzz_1e21_V_per_m2": -1.06, "asymmetry": 0.43}, "O1": {"Vzz_1e21_V_per_m2": 16.9, "asymmetry": 0.01, "Vzz_axis": "towards a neighbouring Se", "isotope": "17O", "quadrupole_coupling_size_MHz": 10.5, "highest_NQR_line_MHz": 3.14}, "O2": {"Vzz_1e21_V_per_m2": 16.9, "asymmetry": 0.01, "Vzz_axis": "towards a neighbouring Se", "isotope": "17O", "quadrupole_coupling_size_MHz": 10.4, "highest_NQR_line_MHz": 3.13}, "O3": {"Vzz_1e21_V_per_m2": 16.3, "asymmetry": 0.02, "Vzz_axis": "towards a neighbouring Se", "isotope": "17O", "quadrupole_coupling_size_MHz": 10.1, "highest_NQR_line_MHz": 3.03}}}, "ground_state": {"method": "r²SCAN", "program": "dft", "energy_above_hull_meV_per_atom": 0, "magnetic_order": "none"}, "notes_on_the_results": {"notes": ["By Löwdin's projections, O1's p orbital along the axis of Vzz holds 1.36 electrons, and the two across it 1.79 each on average; O2's p orbital along the axis of Vzz holds 1.37 electrons, and the two across it 1.80 each on average; O3's p orbital along the axis of Vzz holds 1.37 electrons, and the two across it 1.79 each on average. These counts move charge from anions to cations, so they compare only between sites with like neighbours, and to about 0.03 electron. In our tests such counts followed large changes of a gradient, but not always those of about 10%.", "Where the asymmetry is near 1, Vzz's sign and axis say little."]}, "run_times": {"this_property": ["r²SCAN single point with electric field gradients (24 atoms, 96 k-points): 13 s on 4 vCPUs (AMD EPYC).", "r²SCAN single point (24 atoms, 96 k-points): 22 s on 4 vCPUs (AMD EPYC).", "Together these used 2.3 vCPU-minutes."]}}